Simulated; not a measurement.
{"formula": "KLiS5", "space_group": "P-1", "property": "relaxed structure and formation energy", "method": {"name": "r²SCAN+rVV10", "program": "dft"}, "notes": ["A learned potential took the relaxation's first steps, and DFT finished it. No distortion of lower symmetry was looked for, except any that an order of spins or orbitals brings, so the crystal may be unstable against one.", "The hull is built from a list of measured and predicted phases of these elements, in the same method. Most of those were relaxed by a learned potential and then loosely by DFT, which in a few left the potential's cell as it was.", "A label such as Li1 counts that element's sites, in the structure's order.", "The formation energy is relative to bcc K, bcc Li and orthorhombic S₈.", "Our list of phases has no other structure of this formula, so none was compared."], "caution": "Some of these results are doubtful; see the notes after them.", "values": {"formation_energy_eV_per_atom": -0.614, "energy_above_hull_meV_per_atom": 72, "cohesive_energy_eV_per_atom": 3.17, "band_gap_eV": 0.0, "states_at_fermi_level_per_eV_per_atom": 0.08, "unenhanced_sommerfeld_coefficient_mJ_per_K2_per_mol_of_atoms": 0.19, "density_g_per_cm3": 2.13, "volume_Å3_per_atom": 23.02, "magnetic_order": "none", "dimensions_of_bonding": 3, "is_polar": false, "nearest_neighbours_Å": {"S–S": 1.98, "Li–S": 2.48, "K–S": 3.21}, "neighbours": {"K": "10 S at 3.21 to 3.49 Å [1 more S at 3.94 Å]", "Li1": "4 S (2 at 2.49 and 2 at 2.56 Å) [LiS₄ square, angles 80 to 100°; 2 more S at 3.01 Å]", "Li2": "6 S (2 at 2.48, 2 at 2.55 and 2 at 2.79 Å)", "S1 and S2": "1 S at 1.98 Å, 1 Li at 2.48 to 2.55 Å and 3 K at 3.21 to 3.49 Å", "S3": "1 S at 2.05 Å, 2 Li at 2.49 and 2.79 Å and 2 K at 3.26 and 3.35 Å", "S4": "1 S at 1.98 Å, 1 Li at 2.56 Å and 2 K at 3.41 and 3.46 Å", "S5": "2 S at 1.98 and 2.05 Å (108° apart)"}, "shortest_distances_of_other_pairs_Å": {"K–Li": 3.69}, "lowest_mixture_of_other_formulas": [{"formula": "K2S5", "space_group": "P2_12_12_1", "share_of_atoms": 0.5, "formation_energy_eV_per_atom": -0.723, "structure_is_from": "the Materials Project"}, {"formula": "S", "share_of_atoms": 0.286}, {"formula": "Li2S", "space_group": "Fm-3m", "share_of_atoms": 0.214, "formation_energy_eV_per_atom": -1.511, "structure_is_from": "the Materials Project"}], "energy_above_that_mixture_meV_per_atom": 72}, "structure": {"cell": {"a": 5.234, "b": 6.389, "c": 10.206, "alpha": 76.86, "beta": 76.02, "gamma": 88.79}, "sites": [["K", "2i", 0.256, 0.4411, 0.694], ["Li", "1a", 0, 0, 0], ["Li", "1f", 0.5, 0, 0.5], ["S", "2i", 0.1606, 0.2454, 0.4286], ["S", "2i", 0.1622, 0.8143, 0.4181], ["S", "2i", 0.2419, 0.9029, 0.7813], ["S", "2i", 0.3461, 0.7578, 0.0901], ["S", "2i", 0.4761, 0.1807, 0.1099]], "relaxed_in": "r²SCAN+rVV10", "before_relaxation": {"source": "a calculated one from the Alexandria database", "space_group": "P-1", "cell": {"a": 5.403, "b": 6.599, "c": 10.386, "alpha": 79.33, "beta": 76.06, "gamma": 85.12}, "sites": [["K", "2i", 0.2336, 0.4373, 0.7002], ["Li", "1a", 0, 0, 0], ["Li", "1f", 0.5, 0, 0.5], ["S", "2i", 0.1403, 0.2315, 0.4386], ["S", "2i", 0.1738, 0.8185, 0.4153], ["S", "2i", 0.2554, 0.9027, 0.7805], ["S", "2i", 0.3554, 0.775, 0.0839], ["S", "2i", 0.4712, 0.1815, 0.1106]]}}, "notes_on_the_results": {"notes": ["The states at the Fermi level are averaged over about 0.1 eV. Its bands overlap so little that this average may be what gives it most of them, so they and the Sommerfeld coefficient are only rough.", "Through its 4 S, Li1 shares corners with 2 Li (Li–S–Li 153°). Through its 6 S, Li2 shares corners with 2 Li (Li–S–Li 153°). That count leaves out K.", "No moments survive from a start with parallel spins.", "Any gap is under 0.05 eV, as the valence and conduction bands touch or nearly do. They are at most 0.03 eV apart.", "Its bands, in r²SCAN+rVV10, touch or overlap only slightly, and that functional can close a real gap."], "on_the_method": {"known_error": "On compounds with a large volume per atom in our tests, it missed measured formation enthalpies by 0.06 eV per atom and volumes by 1.7% on average. Its competing phases and elements may have used any of our builds. Put on one zero, their energies agreed within 0.13 meV per atom in nine of ten, but about one magnetic run in fifty ended in another state."}}, "run_times": {"relaxation_and_ground_state": ["The learned potential PET-MAD, first guess at the structure, which DFT may not use (14 atoms): 11 s on 4 vCPUs (Intel Xeon).", "r²SCAN+rVV10 single point, 4 runs (14 atoms): from 10 s (120 k-points, light settings) to 16 s (120 k-points, spin-polarised, light settings) on 16 vCPUs (Intel Xeon), summing to 52 s.", "r²SCAN+rVV10 relaxation (14 atoms, 140 k-points, 10 steps): 35 s on 16 vCPUs (Intel Xeon).", "r²SCAN+rVV10 single point with band energies, 2 runs (14 atoms, 162 k-points): 15 s (bands at 22 k-points) and 25 s (bands at 365 k-points) on 16 vCPUs (Intel Xeon).", "Together these used 35 vCPU-minutes."]}}